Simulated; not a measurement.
{"formula": "KMgAlH6", "space_group": "P312", "property": "effective masses", "method": {"name": "r²SCAN without spin–orbit coupling or phonons, as the bare bands' conductivity masses, averaged over each edge's carriers at 300 K", "program": "The DFT code and BoltzTraP2 26.3.1", "known_error": "We have no test on bands as narrow as its holes', whose masses depend strongly on the functional, and whose real carriers often hop as small polarons, while in our tests the electrons' masses of 12 semiconductors were 8% off HSE06's."}, "notes": ["A carrier's mass is the harmonic mean over directions.", "The distance to the next band is the least at one k-point, among the states within 0.1 eV of the edge.", "The remaining notes are on the crystal's structure and ground state.", "The gap in r²SCAN is typically 20 to 30% too narrow, by our tests."], "values": {"electron_mass_mₑ": 0.51, "electron_masses_by_direction_mₑ": {"in the ab plane": 0.67, "along c": 0.35}, "electron_density_of_states_mass_mₑ": 0.53, "effective_density_of_conduction_states_at_300_K_per_cm3": 9.7e+18, "conduction_bottom_at": "Γ", "distance_to_the_next_conduction_band_eV": 1.15, "hole_mass_mₑ": 3.2, "hole_masses_by_direction_mₑ": {"in the ab plane": 3.2, "along c": 3.1}, "hole_density_of_states_mass_mₑ": 5.4, "effective_density_of_valence_states_at_300_K_per_cm3": 3.2e+20, "valence_top_at": "Γ", "distance_to_the_next_valence_band_eV": 0.0}, "structure": {"cell": {"a": 4.906, "c": 5.655}, "sites": [["K", "1a", 0, 0, 0], ["Mg", "1d", "1/3", "2/3", 0.5], ["Al", "1f", "2/3", "1/3", 0.5], ["H", "6l", 0.3902, 0.0282, 0.6775]], "relaxed_in": "r²SCAN", "starting_structure": "a calculated one from the Alexandria database"}, "ground_state": {"method": "r²SCAN", "program": "dft", "energy_above_hull_meV_per_atom": 17, "magnetic_order": "none"}, "run_times": {"this_property": ["r²SCAN single point with band energies, 3 runs (9 atoms, 81 k-points): from 6 s (bands at 1 k-point) to 13 s (bands at 57 k-points) on 4 vCPUs (Intel Xeon), summing to 32 s.", "r²SCAN single point with band energies, 3 runs (9 atoms, 81 k-points): from 9 s (bands at 320 k-points) to 12 s (bands at 248 k-points) on 16 vCPUs (Intel Xeon), summing to 30 s.", "BoltzTraP2, band interpolation and Boltzmann transport (9 atoms, 3 bands, 362 irreducible k-points): 6 s on 4 vCPUs (AMD EPYC).", "Together these used 11 vCPU-minutes."]}}